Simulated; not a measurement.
{"formula": "KLiSbCl6", "space_group": "P-31c", "property": "band gap", "method": {"name": "HSE06, without phonons or spin–orbit coupling, but for the values that name the coupling", "program": "dft", "known_error": "We have no test on such magnets, and in our tests on 44 magnetic insulators of 3d metals HSE06 missed the measured gap by 0.7 eV on average."}, "notes": ["The least direct gap is taken within one spin.", "That is with the moments along c, and is only an estimate, since a magnet's band edges may be other states in the two methods.", "The remaining notes are on the crystal's structure and ground state.", "r²SCAN+rVV10 can choose the wrong magnetic order, or give one to a crystal that really has none."], "caution": "The crystal's structure or ground state is in some doubt; see the notes after the results.", "structure": {"cell": {"a": 6.558, "c": 13.415}, "sites": [["K", "2b", 0, 0, 0], ["Li", "2c", "1/3", "2/3", 0.25], ["Sb", "2d", "2/3", "1/3", 0.25], ["Cl", "12i", 0.0029, 0.3707, 0.6416]], "relaxed_in": "r²SCAN+rVV10", "starting_structure": "a calculated one from the Alexandria database"}, "values": {"band_gap_eV": 0.79, "gap_type": "between opposite spins", "valence_top_at": "M", "conduction_bottom_at": "Γ", "least_direct_gap_eV": 2.81, "least_direct_gap_at": "Γ", "band_gap_with_spin_orbit_eV": 0.79, "sizes_of_the_largest_moments_within_atomic_spheres_μB": {"Sb": 0.19, "Cl": 0.11}}, "ground_state": {"method": "r²SCAN+rVV10", "program": "dft", "energy_above_hull_meV_per_atom": 65, "band_gap_eV": 0.27, "band_gap_with_spin_orbit_eV": 0.27, "magnetic_order": "ferromagnetic", "kind_of_order_is_decided_in_this_method": false}, "notes_on_the_results": {"notes": ["The valence top is in the majority spin, and the conduction bottom in the other.", "Spin–orbit coupling doesn't change the gap in r²SCAN+rVV10 on this structure, and so is taken not to change HSE06's.", "The remaining notes are on the crystal's structure and ground state.", "The magnetic order is undecided, since the lowest states are too close to rank with confidence.", "The gap depends on the order: in r²SCAN+rVV10 and on the same k-points, another state, with opposed spins and no net moment, has a gap that is 0.09 eV wider.", "By the formula's charges, its Sb has a partly filled s shell, so in the real crystal those ions may split into two valences, and have no moments. In our tests the lowest forms of BaBiO₃, SrBiO₃ and BiO₂ had two Bi sites and no moments."]}, "run_times": {"this_property": ["HSE06 single point with band energies, 2 runs (18 atoms, 32 k-points, spin-polarised): 48 s (bands at 1 k-point) and 94 s (bands at 3 k-points) on 16 vCPUs."]}}